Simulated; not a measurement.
{"formula": "KTlTe", "space_group": "Pnma", "property": "electric field gradients and quadrupole couplings", "method": {"name": "r²SCAN+rVV10", "program": "dft", "known_error": "In our tests on 74 crystals, 83 quadrupole couplings of various elements lay typically 10% from the measured ones, and within 25% four times in five, though small ones can be far off."}, "notes": ["The gradients are for atoms at rest. Vzz is the tensor's principal value of largest size. A coupling is the size of eQVzz/h, for the isotope's tabulated quadrupole moment Q (Stone, IAEA, INDC(NDS)-0833, 2021).", "Spin–orbit coupling is left out, which can move the gradients at and beside Tl and Te. In our tests it moved some heavy elements' by next to nothing, and Bi's in Bi₂Se₃ by over half.", "We haven't compared a gradient at Tl with measurement, so the known error doesn't cover it.", "The remaining notes are on the crystal's structure and ground state.", "Without spin–orbit coupling, a narrow gap in r²SCAN+rVV10 of a compound of Sb, Te, Hg or Tl can be too wide as well as too narrow.", "With spin–orbit coupling a gap in r²SCAN+rVV10 is usually too narrow, so it needn't be nearer the real one than the gap without."], "caution": "Some of these results are doubtful; see the notes after them.", "structure": {"cell": {"a": 7.356, "b": 5.494, "c": 10.695}, "sites": [["K", "4c", 0.1783, 0.25, 0.0984], ["Tl", "4c", 0.5005, 0.25, 0.8175], ["Te", "4c", 0.2062, 0.25, 0.4175]], "relaxed_in": "r²SCAN+rVV10", "starting_structure": "a guess, made by putting other elements into another crystal's structure, and relaxing or resizing it with learned potentials"}, "values": {"sites": {"K": {"Vzz_1e21_V_per_m2": -0.6, "asymmetry": 0.93, "Vzz_axis": "towards a neighbouring Tl", "isotope": "39K", "quadrupole_coupling_size_MHz": 0.877, "highest_NQR_line_MHz": 0.497}, "Tl": {"Vzz_1e21_V_per_m2": 12.1, "asymmetry": 0.68}, "Te": {"Vzz_1e21_V_per_m2": -7.35, "asymmetry": 0.45}}}, "ground_state": {"method": "r²SCAN+rVV10", "program": "dft", "energy_above_hull_meV_per_atom": 0, "magnetic_order": "none"}, "notes_on_the_results": {"notes": ["Where the asymmetry is near 1, Vzz's sign and axis say little."]}, "run_times": {"this_property": ["r²SCAN+rVV10 single point with electric field gradients (12 atoms, 96 k-points): 51 s on 4 vCPUs (Intel Xeon)."]}}